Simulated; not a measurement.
{"compound": "Ho(C12H19N2)3", "formula": "C36H57HoN6", "g_per_mol": 738.8, "ligands_with_charges_guessed_from_their_bond_lengths": {"C12H19N2": "CC(C)N=C(C#CC1CC1)[N-]C(C)C, bound by 2 N"}, "crystal": "The start is a measured structure (at 153 K, Sroor et al., 2015, doi:10.1039/C5NJ00555H; COD 7054823). Some of its sites were disordered, and only one of each was kept. As it's used here, it's in P-1 and is made of molecules, with 2 C36H57HoN6 in a primitive cell.", "method": "Plane-wave PAW DFT in VASP 6.6.1, at 520 eV, without spin–orbit coupling. rev-vdW-DF2 relaxed the crystal, with its cell and in its starting symmetry unless a mode at Γ proved clearly unstable, and the free molecule. r²SCAN-D4, r²SCAN+rVV10 and, in all but the dearest crystals, PBE0-D4 are single points on those structures. The compound is taken to stay this crystal and to evaporate whole: melting, other crystal forms, the loss of a ligand and decomposition weren't calculated, so a value doesn't show that it can be sublimed. Each molecule is in a cube that keeps it over 9 Å from its images, with a dipole correction. The crystal's k-mesh is 2×2×1 for its energies, in a primitive cell of 9.7×12.9×16.8 Å, and repeats over at least 10.5 Å for its relaxation. PBE0's exact exchange is cut off at 7 Å in both phases. No larger or smaller molecule was tried in the vapour. Its vibrations weren't calculated, so it has no vapour pressure, and the crystal's stability is untested.", "known_errors": ["In a check against measurements, rev-vdW-DF2 met our marks for enthalpies and temperatures, but missed our mark for changes between like compounds. They're mostly halides, carbonyls, cyclopentadienyls and β-diketonates, with no amide or alkoxide. Some vibrations, single points and gases' shapes were redone after its first scores.", "On 69 measured crystals the enthalpy's mean error was 13% in rev-vdW-DF2, 13% in r²SCAN-D4, 19% in r²SCAN+rVV10 and 11% in PBE0-D4, with biases of +8%, +3%, +17% and +3%. Part of that is the measurements', as two of one compound differ by 13% on average, in the 39 that have several. In rev-vdW-DF2 the change between 92 like pairs was off by 14 kJ/mol (81% of its mean size), with the right sign in 40 of the 53 changes of 10 kJ/mol or more.", "On 29, the kelvins at which a measured pressure is reached were off by 8%, 12%, 8% and 12%, in that order of methods, and the pressures by a mean 1.0, 1.6, 1.0 and 1.7 powers of ten. For the 16 metal-organics, hypothetical packings included, log10 of the calculated pressure over the measured one averaged +1.2, +1.9, +0.1 and +2.4, and 9 M(acac)3's entropies of sublimation were 12 to 20% too high, which r²SCAN+rVV10's high enthalpies offset.", "Hypothetical packings were off by 24% in 25 enthalpies and 15% in 6 temperatures, in rev-vdW-DF2. The worst temperature, ZrBr4's, was off by -44%.", "A second DFT program, our DFT code, repeated 44 early crystals' static energies on the same structures. It differed by a mean 1.5% in r²SCAN+rVV10, but was always lower in rev-vdW-DF2: by 4 to 7% for compounds with carbon, and by up to 18% for halides.", "In small crystals, 680 eV (six tested) or finer grids (five) moved the static energies by 0.6% at most. Another 3 Å on the least vacuum and the mesh's least repeat (eleven) moved them by up to 0.3%, or 2% in SbI3. A larger cell for the vibrations moved six crystals' entropies by up to 1.6%, and their lowest optical modes by up to 7%, but in 39 whose first cell had forces of over 0.04 eV/Å it moved the entropy by up to 6%, and in 17 of those a low mode by 10 to 58%. ", "For a random 30 early molecules of over 35 atoms, a longer search of the gas's shapes, from another seed, gained at most 0.6 kJ/mol (0.3% of the static energy). "], "spin": {"net_unpaired_electrons": "0", "about": "No other spin of the crystal's own molecule was calculated. The 4f shell of Ho is held in the core, and isn't counted."}, "sublimation": [{"change": "Ho(C12H19N2)3, crystal → Ho(C12H19N2)3, gas", "static_energy_kJ_per_mol": {"rev-vdW-DF2": 203.7, "r²SCAN-D4": 175.7, "r²SCAN+rVV10": 207.9, "PBE0-D4": 164.9, "range": "43.0 kJ/mol, 23% of their mean size"}, "enthalpy_at_298_K_kJ_per_mol_guessed_as_2RT_less": {"rev-vdW-DF2": 198.7, "r²SCAN-D4": 170.7, "r²SCAN+rVV10": 202.9, "PBE0-D4": 159.9, "range": "43.0 kJ/mol, 23% of their mean size"}}], "parts_of_the_first_static_energy_kJ_per_mol": {"parting_the_rigid_molecules_in_rev-vdW-DF2": 223.0, "their_relaxing_in_the_gas_in_rev-vdW-DF2": -19.3, "the_D4_term_of_r²SCAN-D4": 127.5, "the_D4_term_of_PBE0-D4": 204.9}, "in_rev-vdW-DF2": {"mean_bonds_Å": {"measured": {"Ho–N": 2.356}, "relaxed_crystal": {"Ho–N": 2.361}, "gas": {"Ho–N": 2.355}}, "crystal": {"density_g_per_cm3": 1.331, "short_contacts_between_molecules_Å": {"C···H": 2.67, "H···H": 2.14, "C···C": 3.44}, "space_group": "P-1", "hall_symbol": "-P 1", "cell_Å_and_degrees": [9.67, 12.907, 16.832, 101.194, 104.445, 108.417], "fractional_sites": "Ho 0.5382 0.8181 0.7196; N 0.7337 0.9729 0.7075; N 0.7249 0.9676 0.8410; N 0.3271 0.8735 0.6842; N 0.3614 0.7531 0.5783; N 0.6551 0.6849 0.7288; N 0.4384 0.6555 0.7668; C 0.0419 0.2175 0.8590; C 0.0242 0.7997 0.4860; C 0.6165 0.4529 0.8066; C 0.9307 0.1268 0.8304; C 0.1368 0.8033 0.5407; C 0.5756 0.5266 0.7856; C 0.6517 0.0696 0.6049; C 0.8115 0.9546 0.5790; C 0.7301 0.0999 0.9704; C 0.7478 0.9092 0.9710; C 0.2568 0.9591 0.8027; C 0.3510 0.0729 0.7080; C 0.2257 0.5482 0.5017; C 0.4362 0.6726 0.4594; C 0.9165 0.7226 0.8236; C 0.8642 0.7278 0.6706; C 0.3335 0.6478 0.8854; C 0.1588 0.5715 0.7304; C 0.2726 0.3794 0.9805; C 0.3345 0.3332 0.9144; C 0.8630 0.7240 0.3278; C 0.7539 0.6850 0.3752; C 0.7915 0.3461 0.7898; C 0.8514 0.4172 0.8818; C 0.1679 0.3258 0.8872; C 0.8968 0.7957 0.4191; C 0.6781 0.3726 0.8314; C 0.7800 0.0322 0.6473; C 0.7894 0.0101 0.9346; C 0.2591 0.9538 0.7117; C 0.3037 0.6678 0.4945; C 0.7995 0.6703 0.7318; C 0.3150 0.5884 0.7929; C 0.7955 0.0218 0.7928; C 0.2756 0.8097 0.6014; C 0.5540 0.6222 0.7602; H 0.6816 0.1118 0.5571; H 0.6319 0.1292 0.6529; H 0.5427 0.9942 0.5724; H 0.9146 0.9372 0.6067; H 0.8293 0.9950 0.5285; H 0.7123 0.8720 0.5490; H 0.7593 0.1723 0.9435; H 0.6033 0.0617 0.9535; H 0.7818 0.1335 0.0409; H 0.6211 0.8683 0.9541; H 0.7890 0.8445 0.9441; H 0.8001 0.9372 0.0414; H 0.1946 0.8736 0.8065; H 0.3758 0.9927 0.8485; H 0.1987 0.0155 0.8227; H 0.4732 0.1012 0.7480; H 0.3050 0.1359 0.7325; H 0.3472 0.0715 0.6418; H 0.3120 0.5266 0.5446; H 0.1761 0.4829 0.4385; H 0.1325 0.5453 0.5289; H 0.4868 0.7562 0.4491; H 0.3952 0.6054 0.3976; H 0.5281 0.6589 0.5048; H 0.9430 0.8152 0.8453; H 0.8699 0.6834 0.8688; H 0.0250 0.7101 0.8264; H 0.7804 0.6922 0.6048; H 0.9720 0.7173 0.6685; H 0.8888 0.8201 0.6919; H 0.4434 0.6561 0.9306; H 0.2377 0.5996 0.9050; H 0.3332 0.7344 0.8909; H 0.1555 0.6554 0.7278; H 0.0623 0.5266 0.7508; H 0.1408 0.5221 0.6650; H 0.3113 0.4719 0.0063; H 0.2482 0.3314 0.0254; H 0.3506 0.2531 0.9137; H 0.4147 0.3936 0.8934; H 0.8282 0.7597 0.2762; H 0.9392 0.6788 0.3199; H 0.7531 0.6121 0.3989; H 0.6429 0.6940 0.3565; H 0.7857 0.2586 0.7765; H 0.8139 0.3884 0.7415; H 0.9162 0.5091 0.8978; H 0.8853 0.3778 0.9313; H 0.1466 0.3858 0.8524; H 0.8756 0.8747 0.4254; H 0.6025 0.3022 0.8470; H 0.8871 0.1093 0.6820; H 0.9173 0.0512 0.9549; H 0.1384 0.9250 0.6683; H 0.2163 0.6859 0.4488; H 0.7778 0.5778 0.7106; H 0.3204 0.5031 0.7902"}, "gas": {"Ho(C12H19N2)3": {"search": "The learned potential OrbMol-v2 relaxed 40 shaken starts, with any groups turned, and no other isomer tried. DFT relaxed the shape that it has in the crystal's start, and the potential's lowest. They ended within 0.3 kJ/mol.", "ligand_atoms_at_bonding_distance": "Ho has 6 N", "dipole_D": 1.33, "structure_Å": "Ho -0.004 -0.037 -0.162; N 0.143 0.535 2.140; N -1.841 0.795 1.036; N 0.910 1.963 -1.028; N 2.272 0.174 -0.627; N -0.618 -2.296 -0.337; N -0.808 -0.967 -2.183; C -2.405 1.497 4.448; C 4.316 3.035 -0.896; C -1.728 -4.322 -3.004; C -1.811 1.204 3.427; C 3.309 2.350 -0.904; C -1.344 -3.331 -2.410; C 2.346 1.252 2.901; C 1.164 -0.671 4.036; C -3.589 2.540 0.931; C -3.868 0.305 -0.208; C -0.542 3.615 -2.062; C 0.410 4.008 0.246; C 4.165 -0.694 -1.944; C 3.423 -1.792 0.198; C -2.376 -3.588 0.805; C 0.006 -3.586 1.624; C -2.108 0.200 -3.897; C 0.381 -0.172 -4.159; C -4.193 2.953 5.529; C -4.623 1.529 5.700; C 6.641 3.408 0.073; C 6.809 3.167 -1.395; C -1.627 -6.857 -3.251; C -3.039 -6.503 -2.899; C -3.133 1.856 5.621; C 5.518 3.803 -0.885; C -2.184 -5.499 -3.671; C 0.992 0.673 3.318; C -3.278 1.038 0.998; C 0.657 3.394 -1.139; C 3.577 -0.465 -0.545; C -0.898 -3.524 0.394; C -0.934 -0.744 -3.616; C -1.160 0.847 2.196; C 2.156 1.495 -0.870; C -0.923 -2.187 -1.647; H 3.006 1.372 3.775; H 2.221 2.234 2.419; H 2.844 0.585 2.179; H 0.188 -1.077 4.342; H 1.792 -0.559 4.935; H 1.646 -1.402 3.367; H -4.678 2.716 0.932; H -3.149 3.070 1.789; H -3.170 2.972 0.008; H -3.418 0.684 -1.140; H -3.663 -0.775 -0.149; H -4.957 0.454 -0.265; H -0.345 3.208 -3.065; H -1.432 3.106 -1.655; H -0.773 4.688 -2.157; H -0.444 3.509 0.733; H 0.189 5.086 0.167; H 1.295 3.882 0.889; H 3.501 -1.354 -2.525; H 5.160 -1.165 -1.882; H 4.265 0.258 -2.488; H 3.034 -1.632 1.216; H 4.387 -2.317 0.274; H 2.713 -2.443 -0.340; H -2.619 -2.733 1.460; H -3.031 -3.541 -0.079; H -2.597 -4.520 1.352; H 1.068 -3.570 1.333; H -0.182 -4.502 2.206; H -0.183 -2.719 2.277; H -3.052 -0.236 -3.536; H -2.204 0.396 -4.977; H -1.953 1.163 -3.384; H 0.629 0.767 -3.636; H 0.308 0.032 -5.239; H 1.209 -0.879 -3.992; H -4.272 3.629 6.381; H -4.328 3.417 4.553; H -5.052 1.015 4.839; H -5.002 1.209 6.670; H 7.197 4.223 0.536; H 6.449 2.550 0.717; H 6.734 2.143 -1.760; H 7.484 3.813 -1.958; H -1.453 -7.581 -4.048; H -0.882 -6.852 -2.457; H -3.263 -6.253 -1.862; H -3.851 -6.979 -3.449; H -2.580 1.801 6.562; H 5.402 4.874 -1.073; H -2.420 -5.384 -4.732; H 0.518 1.379 4.029; H -3.748 0.632 1.918; H 1.540 3.893 -1.586; H 4.282 0.179 0.024; H -0.680 -4.402 -0.248; H -1.135 -1.706 -4.127"}}}, "run_times": ["r²SCAN single point on a molecule, to choose its spin, in VASP (100 atoms): 212 s on 32 vCPUs (AMD EPYC).", "rev-vdW-DF2 relaxation of a crystal and its cell in VASP (200 atoms): 4,649 s on 16 vCPUs (AMD EPYC).", "single points on a crystal, up to r²SCAN+rVV10, in VASP (200 atoms): 1,386 s on 16 vCPUs (AMD EPYC).", "single points on a crystal, up to PBE0, in VASP (200 atoms): 4,056 s on 32 vCPUs (AMD EPYC).", "rev-vdW-DF2 single point on a molecule in its crystal's shape, in VASP (100 atoms): 373 s on 32 vCPUs (AMD EPYC).", "a search of a molecule's shapes, with the learned potential OrbMol-v2 (100 atoms): 503 s on 8 vCPUs (Intel Xeon).", "rev-vdW-DF2 relaxation of a molecule in VASP, 2 runs (100 atoms): 4,100 to 9,248 s each on 32 vCPUs (AMD EPYC, Intel Xeon).", "single points on a molecule, up to r²SCAN+rVV10, in VASP (100 atoms): 1,140 s on 32 vCPUs (AMD EPYC).", "single points on a molecule, up to PBE0, in VASP (100 atoms): 901 s on 32 vCPUs (AMD EPYC)."]}